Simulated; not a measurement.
{"formula": "HoI2Br", "space_group": "C2/m", "property": "effective masses", "method": {"name": "r²SCAN+rVV10 without spin–orbit coupling or phonons, as the bare bands' conductivity masses, averaged over each edge's carriers at 300 K", "program": "Our DFT code and BoltzTraP2 26.3.1", "known_error": "We have no test with 4f electrons in the core, and in our tests against HSE06 with spin–orbit coupling, r²SCAN's mean masses were 8% off for the electrons of 12 semiconductors and 13% off for the holes of nine, which were mostly too light."}, "notes": ["The layers lie in the ab plane.", "A carrier's mass is the harmonic mean over directions.", "The distance to the next band is the least at one k-point, among the states within 0.1 eV of the edge.", "Spin–orbit coupling on its heavy atoms can change the masses markedly.", "Real 4f levels, which are left out, can lie within the gap, and then take the place of a band edge.", "Coordinates of k are in the reciprocal axes of the conventional cell.", "The remaining notes are on the crystal's structure and ground state.", "Ho is calculated as trivalent, with its 4f electrons held in the core, so their moment and levels are left out. Its PAW file is pslibrary's, regenerated with an added f projector that was set by agreement with VASP.", "The gap in r²SCAN+rVV10 is usually too narrow, but the 4f levels that are left out, above all Pr's and Tb's, can really lie inside a wide gap, and make the real one narrower still.", "With spin–orbit coupling a gap in r²SCAN+rVV10 is usually too narrow, so it needn't be nearer the real one than the gap without.", "The ground state's values with spin–orbit coupling are our DFT code's without it, plus the changes that VASP finds in r²SCAN, since our DFT code can't add it with our PAW files that hold 4f electrons in the core."], "caution": "The crystal's structure or ground state is in some doubt; see the notes after the results.", "structure": {"cell": {"a": 7.419, "b": 12.481, "c": 7.296, "beta": 109.05}, "sites": [["Ho", "4g", 0, 0.1629, 0], ["I", "8j", 0.2488, 0.1689, 0.748], ["Br", "4i", 0.2144, 0, 0.2303]], "relaxed_in": "r²SCAN+rVV10", "starting_structure": "a calculated one from the Open Quantum Materials Database"}, "values": {"electron_mass_mₑ": 1.1, "electron_masses_by_direction_mₑ": {"at 11° from a": 0.79, "along b": 1.1, "at 11° from the normal to the ab plane": 1.7}, "electron_mass_within_layers_mₑ": 0.93, "electron_density_of_states_mass_mₑ": 2.2, "effective_density_of_conduction_states_at_300_K_per_cm3": 8e+19, "conduction_bottom_at": "zone-boundary point k = (0.5, 0.5, −0.5)", "distance_to_the_next_conduction_band_eV": 0.05, "hole_mass_mₑ": 1.1, "hole_masses_by_direction_mₑ": {"at 4° from [101]": 0.57, "at 5° from [10−1]": 1.9, "along b": 1.9}, "hole_mass_within_layers_mₑ": 1.3, "hole_density_of_states_mass_mₑ": 1.2, "effective_density_of_valence_states_at_300_K_per_cm3": 3.2e+19, "valence_top_at": "zone-boundary point k = (0, 1, 0)", "distance_to_the_next_valence_band_eV": 0.36}, "ground_state": {"method": "r²SCAN+rVV10", "program": "our DFT code", "energy_above_hull_meV_per_atom": 9, "magnetic_order_without_4f_moments": "none"}, "notes_on_the_results": {"notes": ["The remaining notes are on the crystal's structure and ground state.", "The ground state's band edges weren't searched for again with spin–orbit coupling, so its gap with that may be too wide."]}, "run_times": {"this_property": ["Our DFT code, r²SCAN+rVV10 single point with band energies, 5 runs (8 atoms, 30 k-points): from 8 s (bands at 55 k-points) to 34 s (bands at 320 k-points) on 16 vCPUs, summing to 1.7 min.", "Our DFT code, r²SCAN+rVV10 single point with band energies (8 atoms, 30 k-points, bands at 9 k-points): 16 s on 4 vCPUs (Intel Xeon).", "BoltzTraP2, band interpolation and Boltzmann transport (8 atoms, 7 bands, 575 irreducible k-points): 21 s on 4 vCPUs (AMD EPYC).", "Together these used 30 vCPU-minutes."]}}